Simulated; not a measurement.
{"step": "Ni(NO)* → Ni* + NO*", "face": "NiSi(111)", "about": "Part of a network of reactions for the thermal atomic layer deposition of NiSi on itself. The slab was cut from the crystal at rev-vdW-DF2's lattice (a = 5.156, b = 3.364, c = 5.600 Å), and is 8.2 Å thick, with its lowest 57% of atoms held and Ni and Si outermost. In rev-vdW-DF2 it had the lowest surface energy, by only 1 to 3%, of 39 endings of 9 low-index faces that aren't polar, each in its smallest cell, at chemical potentials midway between those of the film's equilibria with its two neighbouring solids. In rev-vdW-DF2's tests of this slab with Cl, CO and an adatom, a finer k-mesh than the energies' moved an energy of adsorption by up to 0.01 eV (0.8%), a wider cell (where the site was the same) by 0.009 eV (0.7%), and more held layers by 0.03 eV (2.3%), where the percentages are of those energies' mean size.", "method": "Plane-wave PAW DFT in our DFT code. rev-vdW-DF2 made the structures and vibrations, from starts that learned potentials proposed, and r²SCAN+rVV10, optB88-vdW and RPBE are single points on those structures. optB88-vdW is close kin to rev-vdW-DF2, so their agreement shows little, and RPBE has no dispersion, so it binds large fragments too weakly. A star marks what is adsorbed. Each fragment is alone in its cell on a clean face, where a film that grows is crowded and rough. Energies are electronic, with no zero-point energy unless they say so. The slab is Ni42Si48, with its lowest 51 atoms held, in a cell of 1.16 nm² by 22.5 Å, with a dipole correction. Its k-mesh is 2×2 shifted for structures and 3×3 shifted for energies, which are extrapolated from a Gaussian smearing of 0.2 eV. Each energy had a search for lower electronic states. rev-vdW-DF2's also tested for a magnet, and the other methods have spin only where it found one. Wavenumbers are with the slab held still, so by the reduced mass the stretch of a bond to one of its atoms is too low, by up to about half where that atom is much the lighter. Reactants and products are each at their lowest found, and apart, from runs that aren't among those timed here. Atoms count as bonded within 1.22 times the sum of their covalent radii plus 0.1 Å, and hollows of different stacking aren't told apart.", "search": "The learned potential PET-MAD began 18 scans and 40 guesses with the bonds half made, and refined the lowest, which it also tried at 24 other places. Another learned potential climbed from 32 copies of the lowest tops. DFT tried 2 of the lowest paths, and a lower one may exist. Moves between sites and conformers are taken to be faster than the step. One calculator jumped between all these structures, which is the likely cause of any warning on its trajectory's energy.", "known_errors": ["Against 15 barriers of small molecules on Ru, Rh, Ir and NiAl, derived from measurements (three are those of functionals that match molecular beams, one of them RPBE), the mean absolute error was 0.41 eV (46% of the mean size) in rev-vdW-DF2, 0.50 (55%) in r²SCAN+rVV10, 0.35 (39%) in optB88-vdW and 0.16 (18%) in RPBE. On average rev-vdW-DF2 put the 7 from the gas 0.56 eV (77%) too low, the 5 splittings on the surface 0.29 eV (31%) too low and the 3 recombinations 0.28 eV (22%) too high. In rev-vdW-DF2, 29 differences between them of over 0.2 eV (0.87 on average) were 58% off, and 86% had the right sign. So rev-vdW-DF2 missed our pass mark (0.2 eV and 25%, with differences under 50% off and 85% right in sign). RPBE met it. Trends between faces are barely tested. No measured case had a halogen, a precursor or a large ligand, or was on Mo or a silicide.", "In all 26 whole reactions that were checked against tabulated enthalpies (of metal halides, carbonyls and RuO₄), all four methods put the way from the gaseous precursor to the film too far uphill, by a mean 1.6 to 1.9 eV a molecule (47% to 57% of the mean size). Their spread doesn't show this error, and how it's shared among the steps is unknown.", "A random 162 steps were searched again on PET-MAD alone, about three times as hard and from another seed. In rev-vdW-DF2 its top was over 0.1 eV lower (about 14% of a typical barrier) in 24, and that much higher in 11. Only 10 of the lower ones were converged saddles that lead to the products, and those were at most 0.5 eV lower.", "As a test of the program alone, VASP made r²SCAN+rVV10 single points on the same structures for 1099 steps of smaller fragments without spin. Its barriers differed from our DFT code's by a mean 0.004 eV (0.6% of their mean size), and by at most 0.03."], "outcome": "The top is a saddle that was converged on DFT's forces, with a negative curvature along its mode. DFT relaxations from its two sides gave the structures before and after it. Those could stop at 0.05 eV/Å, so either may be a shelf and no true minimum.", "top_above_the_reactants_eV": {"rev-vdW-DF2": 0.59, "r²SCAN+rVV10": 0.4, "optB88-vdW": 0.58, "RPBE": 1.01, "range": "0.61 eV, 95% of their mean size (0.19 eV without RPBE)"}, "reaction_energy_eV": {"rev-vdW-DF2": -0.72, "r²SCAN+rVV10": -0.89, "optB88-vdW": -0.8, "RPBE": -0.19, "range": "0.70 eV, 108% of their mean size (0.17 eV without RPBE)", "signs": "agree"}, "rates": {"about": "By transition-state theory, at kT/h over the highest in free energy of the top and the two sides, with no tunnelling, diffusion or count of equivalent paths. Where two fragments meet, a constant is per site, and is to be multiplied by both coverages. The adsorbate's atoms vibrate harmonically on a rigid slab, with imaginary modes and those under 50 cm⁻¹ raised to that, which understates the entropy of what is loosely bound.", "°C": [200, 300, 400], "forward": {"rev-vdW-DF2_zero_point_change_to_the_top_eV": -0.03, "rev-vdW-DF2_prefactor_over_the_top_at_300_°C_per_s": "1.4e+11", "log10_rate_constant_per_s": {"rev-vdW-DF2": [5.2, 6.2, 7.0], "r²SCAN+rVV10": [7.2, 7.8, 8.3], "optB88-vdW": [5.2, 6.3, 7.0], "RPBE": [0.7, 2.5, 3.8], "range": [6.5, 5.3, 4.5], "range_without_RPBE": [2.0, 1.6, 1.3]}}, "backward": {"rev-vdW-DF2_zero_point_change_to_the_top_eV": -0.02, "rev-vdW-DF2_prefactor_over_the_top_at_300_°C_per_s": "5.6e+12", "log10_rate_constant_per_s": {"rev-vdW-DF2": [-0.9, 1.5, 3.2], "r²SCAN+rVV10": [-0.8, 1.6, 3.2], "optB88-vdW": [-1.8, 0.8, 2.6], "RPBE": [0.2, 2.4, 3.9], "range": [2.0, 1.6, 1.3], "range_without_RPBE": [1.0, 0.8, 0.6]}}}, "in_rev-vdW-DF2": {"apart": {"Ni(NO)*": "Ni to 2 Ni and 3 Si", "Ni*": "Ni to 3 Ni and 3 Si", "NO*": "N to 2 Si; O to 1 Ni and 1 Si"}, "along_the_path": {"before": {"eV_against_the_top_on_the_structures_mesh": -0.52, "parting_Ni1–N2_Å": 1.92, "bonded": "Ni to 1 Ni and 3 Si; N to 1 Si; O to 1 Si"}, "top": {"eV_against_the_top_on_the_structures_mesh": 0.0, "parting_Ni1–N2_Å": 2.11, "bonded": "Ni to 3 Ni and 3 Si; N to 1 Si; O to 1 Si"}, "after": {"eV_against_the_top_on_the_structures_mesh": -0.56, "parting_Ni1–N2_Å": 3.37, "bonded": "Ni to 5 Ni and 4 Si; N to 1 Si; O to 1 Si"}}, "at_the_top": {"bonds_to_the_slab_Å": {"Ni1–Si(s)": [2.09, 2.24, 2.27], "Ni1–Ni(s)": [2.48, 2.69, 2.78], "N2–Si(s)": [1.76], "O3–Si(s)": [1.73]}, "own_bonds_Å": {"Ni1–N2": 2.11, "N2–O3": 1.44}, "bader_charge_e": -2.06, "bader_charges_e": {"Ni1": -0.32, "N2": -0.81, "O3": -0.93}, "work_function_eV": {"clean": 4.92, "with_it": 5.25}, "d_band_centre_of_the_bonded_atoms_when_clean_eV": -2.1, "largest_move_of_a_slab_atom_Å": 0.87, "wavenumbers_cm-1": "80i 164 224 278 306 350 514 534 744", "structure_Å": "Ni1 0.00 0.00 -0.10; N2 0.74 1.54 1.15; O3 2.11 1.86 1.44; Ni(s) 1.80 1.32 -1.75; Ni(s) 0.58 -2.30 -1.36; Si(s) -1.51 -1.60 -0.51; Ni(s) -2.31 0.80 -0.52; Si(s) 0.11 2.26 -0.34; Si(s) 1.93 -0.80 -0.12; Si(s) 3.07 2.14 0.03"}}, "notes_on_the_results": {"doubts": ["The top moves an atom of the slab by 0.87 Å, so it doesn't simply lie on the face as that was cut."]}, "run_times": ["a search for a fragment's poses with the learned potential PET-MAD (93 atoms): 583 s on 16 vCPUs (AMD EPYC).", "a search for a step's saddles with the learned potential PET-MAD (93 atoms): 1,005 s on 16 vCPUs (AMD EPYC).", "rev-vdW-DF2 search for a saddle and its ends in our DFT code, with the learned potential PET-MAD choosing the steps (93 atoms): 669 s on 16 vCPUs (AMD EPYC).", "rev-vdW-DF2 relaxation of a slab in our DFT code (90 atoms): 40 s on 16 vCPUs (AMD EPYC).", "rev-vdW-DF2 single point on a slab in our DFT code, with a search for lower electronic states, 3 runs (90 to 93 atoms): 17 to 347 s each on 16 vCPUs (AMD EPYC).", "r²SCAN+rVV10 single point on a slab in our DFT code, with a search for lower electronic states, 2 runs (90 to 93 atoms): 106 to 236 s each on 16 vCPUs (AMD EPYC).", "optB88-vdW single point on a slab in our DFT code, with a search for lower electronic states, 2 runs (90 to 93 atoms): 37 to 47 s each on 16 vCPUs (AMD EPYC).", "RPBE single point on a slab in our DFT code, with a search for lower electronic states, 2 runs (90 to 93 atoms): 27 to 43 s each on 16 vCPUs (AMD EPYC).", "searches for saddles and their ends with a learned potential, and not DFT (93 atoms): 10 s on one shared H100.", "rev-vdW-DF2 force constants of an adsorbate by finite differences in our DFT code (93 atoms): 340 s on 16 vCPUs (AMD EPYC)."]}